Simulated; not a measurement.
{"formula": "MgTaCoIr", "space_group": "F-43m", "property": "surface energy and work function", "of": {"face": "(1 0 0)", "termination": "half a plane of MgTa, with CoIr at 1.55 Å beneath it as cut"}, "method": {"name": "r²SCAN on a slab", "program": "dft", "known_error": "In our r²SCAN tests on four faces of Fe and Ni, work functions were 0.25 to 1.0 eV too low, and Fe's mean surface energy matched measurement; other magnets' are untested."}, "notes": ["The slab was started in the crystal's magnetic order, and no other was tried at the face.", "The surface stress is rough: in our test on one face of a metal, it went from 0.8 to 1.9 N/m with the mesh and the thickness.", "The moments are sizes, for each element's outermost atoms, however deep those lie. Each is within a sphere whose radius is about 0.4 of its atom's shortest bond, so a change in that bond at the face changes the value by that alone.", "The cut leaves half of one plane on each side, and a face that ends in a whole plane can have very different values.", "The cut breaks 21.0 Mg–Ta (3.09 Å), 10.5 Co–Ir (3.09 Å), 10.5 Mg–Co (2.68 Å), 10.5 Mg–Ir (2.68 Å), 10.5 Ta–Co (2.68 Å) and 10.5 Ta–Ir (2.68 Å) bonds per nm², for the two new faces together.", "The slab is bare and stoichiometric. A learned potential (PET-OMat) chose its cut and starting positions, from which r²SCAN relaxed it. A reconstruction may have been missed, and no other thickness was tried.", "The values leave out spin–orbit coupling.", "The remaining notes are on the crystal's structure and ground state.", "r²SCAN can give a metal moments that are too large, or that the real one lacks, and can choose the wrong order."], "structure": {"cell": {"a": 6.178}, "sites": [["Mg", "4a", 0, 0, 0], ["Ta", "4b", 0.5, 0.5, 0.5], ["Co", "4c", 0.25, 0.25, 0.25], ["Ir", "4d", 0.75, 0.75, 0.75]], "relaxed_in": "r²SCAN", "starting_structure": "a calculated one from the Alexandria database", "slab": {"atoms": 32, "thickness_A": 12.4, "surface_cell": {"a": 6.18, "b": 6.18, "gamma": 90.0}}}, "values": {"surface_energy_J_per_m2": 3.06, "work_function_eV": 3.54, "tensile_surface_stress_averaged_over_directions_N_per_m": 2.1, "outer_atoms_move_out_from_slab_middle_A": {"Mg": 0.05, "Ta": -0.3}, "moment_within_spheres_of_topmost_atoms_μB": {"Co": 1.44}, "their_moment_within_spheres_in_the_crystal_μB": {"Co": 1.51}}, "ground_state": {"method": "r²SCAN", "program": "dft", "energy_above_hull_meV_per_atom": 0, "magnetic_order": "antiferromagnetic"}, "notes_on_the_results": {"notes": ["Another cut of this face gives 2.84 J/m², as the mean of its two sides.", "Another cut of this face gives 2.79 J/m²."]}, "run_times": {"this_property": ["The learned potential PET-OMat, first guess at the structure, which DFT may not use (8 atoms): 7 s on 4 vCPUs (Intel Xeon).", "The learned potential PET-OMat, screening and relaxations of candidate slabs, 3 runs (at most 96 atoms): from 30 s (1 face) to 1.8 min (8 faces) on 16 vCPUs (AMD EPYC), summing to 3.2 min.", "r²SCAN relaxation in a fixed cell, 6 runs (spin-polarised, cell with vacuum): from 41 s (16 atoms, 81 k-points, 5 steps) to 4.0 min (32 atoms, 36 k-points, 6 steps) on 16 vCPUs, summing to 12 min.", "r²SCAN single point, 11 runs (spin-polarised): from 17 s (8 atoms, 1,859 k-points) to 3.1 min (48 atoms, 56 k-points, cell with vacuum) on 16 vCPUs (AMD EPYC), summing to 13 min.", "Together these used 7.7 vCPU-hours.", "These runs were for 6 cuts of its faces together."]}}